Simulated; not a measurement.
{"material": "amorphous SiO₂/largely crystalline HfO₂ with an oxide layer of 75% Al and 25% Ca", "family": "dipole layers between amorphous silica and largely crystalline hafnia", "design": {"dopant": "Ca", "codopant": "Al", "share": 75}, "added_cations_1e14_per_cm2": {"Al": 5.44, "Ca": 1.81}, "method": "Learned potentials made this structure. NEP89 quenched the two films, and PET-MAD relaxed them, and then, with every mass set to 25 u, melted the middle of the stack at 5000 K, held it at 3200 K for 4.5 ps, cooled it to 1400 K in 9 ps and then to 100 K, and relaxed it. r²SCAN at 500 eV (PAW, Γ point, dipole correction) then relaxed it for up to 12 steps, towards 0.12 eV/Å. Atoms tagged 0 stayed where the potentials put them, and those tagged 2 moved as one body. The undoped stacks' and crystalline oxides' values were calculated beforehand in the DFT code, with the same PAW files. A threshold shift is the vacuum step of a blank, which is the same stack with a layer of HfO₂, less this stack's.", "check_against_measurements": "This method missed its check: for six elements, differences between mean shifts were 0.32 V off, where 0.25 was allowed and predicting no change gives 0.44. That supports a large change's direction, and not its size. The other quantities are unchecked. Measured with Al alone, in other stacks: +40 mV for each 10¹⁴/cm² (Suarez-Segovia et al., IEEE Electron Device Letters), and +0.12 V for 0.56 nm of its oxide (Zheng et al., IEEE Transactions on Electron Devices, 2022). No measured shift was compared for Ca.", "limits": "There is no silicon channel, gate metal or fixed charge, and the layer was put at the interface by hand. The potentials have no explicit long-range electrostatics. PET-MAD's energies favour large dipoles more than r²SCAN's do, so it probably exaggerates differences between layers. The slab's free faces can set its gap. The melt's height is fixed by an assumed volume for each oxide, which the added thickness mostly repeats.", "note": "This is one small glass. Its step scatters from glass to glass by 0.6 to 1.2 V, depending on the layer, so only the mean of many is a prediction. A state's shares are as the DFT code divides it among the atoms, and another division would give other shares.", "zero_of_the_shifts": "The blank only adds HfO₂ to HfO₂, which should shift nothing, yet its vacuum step lies 0.26 ± 0.05 V from that of the stack with no layer, for an unknown cause. So the zero of these shifts is unsure by about that much, and those from the blank were mostly more negative than the measured ones. This layer's mean shift is negative from the blank and positive from the stack with no layer, so the calculation doesn't show which way it moves a threshold.", "threshold_shift_of_all_cells_V": {"mean": -0.211, "standard_error": 0.076, "cells": 126, "mean_from_the_stack_with_no_layer": 0.06}, "r2SCAN": {"vacuum_step_hafnia_less_silica_eV": -3.431, "slab_gap_eV": 2.336, "highest_filled_state_shares": {"Si": 0.04, "O": 0.94, "Hf": 0.0, "Ca": 0.02, "Al": 0.0}, "lowest_empty_state_shares": {"Si": 0.0, "O": 0.39, "Hf": 0.61, "Ca": 0.0, "Al": 0.0}, "threshold_shift_V": 1.029, "largest_force_left_eV_per_angstrom": 0.043, "dopants": {"Al": {"effective_coordination_number": 4.01, "oxygen_bond_angstrom": 1.787, "share_of_its_oxygens_on_Si": 0.67, "share_of_its_oxygens_on_Hf": 0.33}, "Ca": {"effective_coordination_number": 3.9, "oxygen_bond_angstrom": 2.299, "share_of_its_oxygens_on_Si": 0.89, "share_of_its_oxygens_on_Hf": 0.11}}, "Si_O_Si_bridges": 39, "oxygens_on_one_Si": 18, "O_O_bonds": 0}, "structure_from_the_learned_potentials": {"cell_angstrom": [10.5, 10.5, 29.0], "elements": "Si O O O O O Si Si Si O O Si O O O O Si O Si O O Si Si O O O Si O O Si O O Si Si O Si O Si O O Si Si Si O O O O O Si O O O O O O O O O Si O O O Si O Si O Si O O O Si O Hf Hf Hf O O O O O O O O O O O O Hf Hf Hf O O Hf Hf Hf O Hf Hf O Hf Hf O O O O O Hf O O O Hf Hf O Hf O O O Hf O Hf O O O O O O O O Hf O O O O O O Hf Hf Hf O Hf O O O O Ca O Al Al Ca O Al Al O O Al O O O Al O O O O", "tags": "1110001011101001010110000001010001111000110010010101001010110110100101012222112221122111111211222121212111221111211122122111122222122121222111221111111111111111111", "positions_angstrom": [[8.384, 8.434, 11.322], [8.952, 5.152, 10.06], [4.253, 0.298, 10.021], [1.648, 9.165, 5.848], [3.771, 7.743, 5.47], [7.476, 1.032, 6.111], [0.794, 2.695, 13.158], [8.667, 5.42, 8.525], [4.925, 0.316, 16.05], [0.014, 1.294, 12.804], [7.257, 5.834, 17.503], [5.131, 8.196, 6.257], [0.542, 9.131, 12.388], [7.151, 5.95, 8.405], [3.136, 3.356, 7.414], [5.488, 9.289, 16.12], [9.757, 3.975, 6.502], [8.572, 7.258, 12.434], [4.71, 3.02, 7.386], [2.227, 2.451, 13.791], [1.768, 4.385, 9.536], [0.182, 9.459, 6.464], [2.316, 7.725, 6.167], [6.136, 0.165, 8.134], [9.752, 8.157, 6.127], [8.655, 4.036, 7.691], [6.038, 0.501, 6.574], [2.215, 9.029, 10.349], [9.465, 2.635, 5.697], [1.772, 4.892, 11.073], [4.958, 1.707, 6.448], [1.26, 6.576, 5.748], [10.224, 6.617, 6.312], [3.375, 9.892, 11.07], [3.365, 4.752, 11.445], [4.629, 4.901, 12.413], [4.412, 8.912, 12.028], [5.891, 5.716, 7.416], [1.317, 1.88, 8.715], [0.708, 3.971, 7.219], [5.516, 1.166, 9.412], [5.287, 7.732, 11.279], [0.189, 0.71, 8.874], [9.818, 6.382, 7.884], [7.487, 2.061, 13.157], [0.458, 9.828, 8.04], [9.933, 0.17, 5.749], [6.786, 8.246, 10.881], [9.016, 1.282, 6.465], [0.883, 3.824, 11.97], [6.062, 6.858, 6.242], [10.47, 0.43, 10.418], [9.345, 1.273, 8.085], [4.539, 5.926, 8.307], [4.197, 7.439, 10.13], [2.402, 7.455, 7.777], [8.618, 9.924, 12.001], [9.585, 5.311, 5.574], [10.176, 10.468, 11.943], [1.294, 6.424, 11.238], [4.741, 8.423, 7.828], [2.72, 0.199, 12.312], [9.337, 4.21, 15.108], [5.104, 2.772, 8.93], [6.212, 2.202, 12.179], [5.697, 9.625, 5.751], [1.774, 3.389, 8.284], [9.594, 8.215, 10.28], [5.662, 4.224, 6.816], [4.919, 1.641, 12.86], [3.788, 7.325, 8.584], [6.474, 1.529, 10.695], [4.354, 4.583, 23.09], [7.854, 9.836, 23.108], [6.104, 1.919, 21.993], [7.854, 0.804, 21.715], [2.657, 7.252, 19.905], [8.062, 8.372, 17.34], [6.106, 8.541, 23.477], [4.355, 3.33, 21.505], [7.858, 8.585, 21.522], [7.535, 7.935, 14.907], [2.795, 1.781, 19.84], [6.102, 5.73, 23.522], [6.101, 0.484, 23.529], [4.602, 3.84, 17.143], [2.549, 4.503, 19.139], [0.907, 8.178, 19.283], [4.143, 0.049, 19.32], [6.302, 7.512, 16.459], [6.651, 7.2, 19.765], [4.354, 0.803, 21.708], [7.713, 5.301, 19.371], [0.788, 4.412, 18.129], [4.354, 9.837, 23.105], [0.854, 0.804, 21.708], [0.854, 4.584, 23.095], [6.476, 4.173, 16.567], [4.357, 8.582, 21.521], [3.625, 5.535, 15.705], [7.853, 4.583, 23.093], [4.349, 0.782, 17.538], [2.604, 0.487, 23.526], [8.088, 3.209, 15.585], [5.715, 1.836, 19.884], [5.465, 4.99, 19.525], [2.606, 7.173, 22.002], [9.601, 3.291, 23.468], [7.405, 0.049, 18.768], [10.113, 9.782, 18.98], [4.515, 6.923, 19.22], [8.16, 8.802, 19.285], [9.607, 8.543, 23.478], [7.687, 1.82, 19.351], [0.822, 7.032, 17.725], [9.589, 1.772, 19.942], [7.855, 6.058, 21.71], [9.604, 1.922, 21.997], [4.939, 8.845, 18.898], [9.606, 7.174, 22.003], [2.606, 5.732, 23.523], [6.078, 1.436, 15.677], [2.198, 9.885, 19.097], [9.542, 7.391, 19.897], [9.589, 4.79, 19.178], [2.606, 3.291, 23.46], [0.85, 3.331, 21.511], [9.605, 0.486, 23.53], [2.604, 1.92, 21.991], [7.854, 3.331, 21.508], [2.308, 7.002, 15.103], [9.604, 5.731, 23.523], [0.856, 6.056, 21.709], [10.021, 5.086, 16.289], [0.855, 8.582, 21.521], [0.862, 1.016, 19.252], [0.854, 9.838, 23.104], [6.105, 7.174, 22.001], [6.103, 3.289, 23.462], [4.182, 3.488, 19.185], [7.348, 3.447, 18.309], [8.639, 0.145, 15.34], [4.356, 6.056, 21.704], [2.604, 8.544, 23.475], [2.397, 8.89, 13.831], [5.886, 3.862, 12.025], [8.736, 8.999, 15.78], [3.421, 1.264, 13.525], [7.92, 5.09, 11.841], [10.052, 7.747, 15.214], [0.804, 6.534, 16.038], [7.656, 1.49, 14.833], [8.682, 5.29, 14.094], [5.831, 5.744, 15.47], [8.8, 7.027, 14.112], [10.357, 3.283, 14.338], [3.685, 0.252, 14.962], [1.927, 4.941, 16.5], [0.777, 8.071, 10.87], [4.406, 6.757, 17.267], [0.768, 2.438, 17.934], [5.442, 6.345, 12.149], [4.055, 4.787, 13.908]]}, "structure_after_r2SCAN": {"cell_angstrom": [10.5, 10.5, 29.0], "elements": "Si O O O O O Si Si Si O O Si O O O O Si O Si O O Si Si O O O Si O O Si O O Si Si O Si O Si O O Si Si Si O O O O O Si O O O O O O O O O Si O O O Si O Si O Si O O O Si O Hf Hf Hf O O O O O O O O O O O O Hf Hf Hf O O Hf Hf Hf O Hf Hf O Hf Hf O O O O O Hf O O O Hf Hf O Hf O O O Hf O Hf O O O O O O O O Hf O O O O O O Hf Hf Hf O Hf O O O O Ca O Al Al Ca O Al Al O O Al O O O Al O O O O", "tags": "1110001011101001010110000001010001111000110010010101001010110110100101012222112221122111111211222121212111221111211122122111122222122121222111221111111111111111111", "positions_angstrom": [[8.29, 8.54, 11.265], [8.971, 5.165, 10.058], [4.238, 0.341, 9.989], [1.648, 9.165, 5.848], [3.771, 7.743, 5.47], [7.476, 1.032, 6.111], [0.682, 2.826, 13.112], [8.667, 5.42, 8.525], [4.828, 0.602, 15.969], [-0.097, 1.415, 12.788], [7.125, 6.148, 17.392], [5.131, 8.196, 6.257], [0.454, 9.234, 12.379], [7.151, 5.95, 8.405], [3.136, 3.356, 7.414], [5.414, 9.59, 16.071], [9.757, 3.975, 6.502], [8.469, 7.34, 12.354], [4.71, 3.02, 7.386], [2.126, 2.596, 13.72], [1.767, 4.395, 9.533], [0.182, 9.459, 6.464], [2.316, 7.725, 6.167], [6.136, 0.165, 8.134], [9.752, 8.157, 6.127], [8.655, 4.036, 7.691], [6.038, 0.501, 6.574], [2.14, 9.13, 10.348], [9.465, 2.635, 5.697], [1.676, 4.986, 11.03], [4.958, 1.707, 6.448], [1.26, 6.576, 5.748], [10.224, 6.617, 6.312], [3.314, 9.992, 11.028], [3.252, 4.877, 11.487], [4.556, 5.01, 12.392], [4.325, 9.016, 12.017], [5.891, 5.716, 7.416], [1.317, 1.88, 8.715], [0.708, 3.971, 7.219], [5.52, 1.182, 9.392], [5.201, 7.83, 11.278], [0.189, 0.71, 8.874], [9.818, 6.382, 7.884], [7.43, 2.298, 13.116], [0.458, 9.828, 8.04], [9.933, 0.17, 5.749], [6.686, 8.36, 10.845], [9.016, 1.282, 6.465], [0.747, 3.956, 11.936], [6.062, 6.858, 6.242], [10.423, 0.491, 10.419], [9.345, 1.273, 8.085], [4.539, 5.926, 8.307], [4.12, 7.482, 10.141], [2.402, 7.455, 7.777], [8.529, 10.016, 11.991], [9.585, 5.311, 5.574], [10.085, 10.569, 11.934], [1.195, 6.519, 11.158], [4.741, 8.423, 7.828], [2.667, 0.358, 12.239], [9.276, 4.4, 15.077], [5.104, 2.772, 8.93], [6.158, 2.338, 12.114], [5.697, 9.625, 5.751], [1.774, 3.389, 8.284], [9.513, 8.335, 10.242], [5.662, 4.224, 6.816], [4.876, 1.782, 12.821], [3.788, 7.325, 8.584], [6.46, 1.577, 10.69], [4.157, 5.03, 22.974], [7.657, 10.282, 22.993], [5.907, 2.366, 21.878], [7.657, 1.25, 21.6], [2.458, 7.658, 19.8], [7.95, 8.677, 17.228], [5.908, 8.988, 23.362], [4.158, 3.777, 21.39], [7.66, 9.032, 21.407], [7.451, 8.187, 14.788], [2.603, 2.168, 19.74], [5.905, 6.177, 23.407], [5.904, 0.931, 23.414], [4.507, 4.185, 17.05], [2.444, 4.912, 19.06], [0.732, 8.565, 19.144], [3.942, 0.416, 19.207], [6.203, 7.799, 16.331], [6.464, 7.609, 19.62], [4.157, 1.25, 21.592], [7.539, 5.667, 19.273], [0.644, 4.778, 18.072], [4.156, 10.284, 22.989], [0.656, 1.251, 21.593], [0.657, 5.031, 22.98], [6.383, 4.473, 16.434], [4.159, 9.03, 21.406], [3.534, 5.773, 15.608], [7.655, 5.03, 22.978], [4.225, 1.109, 17.435], [2.407, 0.934, 23.41], [8.023, 3.425, 15.584], [5.526, 2.237, 19.784], [5.312, 5.369, 19.452], [2.408, 7.62, 21.887], [9.403, 3.738, 23.353], [7.174, 0.396, 18.663], [9.916, 10.17, 18.876], [4.315, 7.267, 19.086], [7.986, 9.164, 19.143], [9.41, 8.99, 23.363], [7.495, 2.158, 19.244], [0.682, 7.395, 17.602], [9.391, 2.163, 19.837], [7.657, 6.505, 21.594], [9.406, 2.368, 21.882], [4.673, 9.196, 18.805], [9.408, 7.621, 21.888], [2.409, 6.179, 23.408], [5.989, 1.716, 15.615], [2.0, 10.279, 18.956], [9.374, 7.781, 19.794], [9.417, 5.16, 19.08], [2.408, 3.738, 23.345], [0.652, 3.778, 21.396], [9.408, 0.933, 23.414], [2.407, 2.367, 21.876], [7.656, 3.778, 21.393], [2.225, 7.218, 14.971], [9.407, 6.178, 23.408], [0.658, 6.503, 21.594], [9.951, 5.316, 16.239], [0.657, 9.029, 21.406], [0.67, 1.393, 19.164], [0.657, 10.285, 22.989], [5.908, 7.621, 21.886], [5.906, 3.736, 23.347], [4.053, 3.861, 19.075], [7.162, 3.8, 18.235], [8.567, 0.397, 15.287], [4.158, 6.503, 21.589], [2.407, 8.991, 23.36], [2.318, 9.11, 13.755], [5.8, 3.99, 11.935], [8.656, 9.238, 15.659], [3.348, 1.45, 13.429], [7.903, 5.135, 11.802], [9.947, 7.958, 15.121], [0.727, 6.799, 15.935], [7.579, 1.737, 14.788], [8.583, 5.473, 14.089], [5.728, 6.039, 15.351], [8.698, 7.211, 14.031], [10.276, 3.448, 14.315], [3.594, 0.487, 14.899], [1.837, 5.266, 16.474], [0.697, 8.177, 10.828], [4.295, 7.073, 17.147], [0.606, 2.817, 17.863], [5.345, 6.468, 12.186], [4.038, 4.843, 13.915]]}, "run_times": ["melt and quench of 2 cells with the learned potential PET-MAD, 64 runs (163 atoms): 1,989 to 5,285 s each on 4 vCPUs (AMD EPYC, Intel Xeon).", "r²SCAN relaxation, 127 runs (163 atoms): 100 to 832 s each on 16 vCPUs (AMD EPYC, Intel Xeon).", "HSE06 single point, 4 runs (163 atoms): 403 to 799 s each on 16 vCPUs (AMD EPYC, Intel Xeon)."]}